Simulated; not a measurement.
{"formula": "BaDyCuTe3", "space_group": "Cmcm", "property": "barrier to an ion's migration", "of": {"ion": "Cu", "charge": 1, "mechanism": "interstitial", "path": "the easiest"}, "method": {"name": "HSE06 in a supercell, on paths from nudged elastic bands in the learned potential PET-OMat", "program": "Our DFT code, with UPET 0.3.1 and ASE 3.30 for the paths", "known_error": "In our tests on 21 barriers of charged defects in insulators, nearly all of them vacancies, HSE06 missed the measured one by 0.16 eV on average and was too low in 17, where r²SCAN missed by 0.13 eV."}, "notes": ["The barrier is the least energy, above the lowest form of one isolated interstitial, at which the hops that were found join into an endless path. The energy to make the interstitial, its binding to other defects, and zero-point motion are left out.", "The supercell has 60 atoms and repeats every 11.3 Å, with the crystal's lattice held. The interstitial is made by adding Cu⁺, against a uniform background charge, so no polaron goes with it. The lattice is r²SCAN+rVV10's, and HSE06's own could give another barrier. Nothing is added to HSE06 for the dispersion forces that the ground state's method has. The potential has no notion of charge, so its own energies may be those of another charge.", "The potential's own figures and the hops' lengths come from structures that the learned potential PET-OMat relaxed and DFT didn't. The potential was trained on PBE, and has no notion of charge.", "HSE06 samples the supercell's whole zone with a mesh of 4 k-points.", "DFT starts each form from the potential's structure, and can relax it into another, so two forms with one energy in DFT may have become the same.", "The limiting hop is that of DFT's path, and needn't be the one that sets the potential's own barrier.", "The search follows a limited number of forms and hops, and can miss a lower path.", "Fixed settings of the search for hops, unless a run says otherwise: BFGS relaxes the defect's forms to 0.015 eV/Å or for 150 steps, whichever comes first. Each hop is first relaxed halfway along, in up to 5 of the roomiest ways past the atoms in between. Only hops that may bear on a barrier, and a few more, get a band, by one of those ways. Another way gets one only if its middle lies below that band's top, so a lower way can be missed. A band starts with 5 to 9 images between its ends, and has springs of 1 eV/Å² and the improved tangent. FIRE moves it to 0.3 eV/Å or for 25 steps, and then, with its top image climbing and looser limits for the others, to 0.04 eV/Å or for 80 steps. A band that passes a resting place is split there. A top image that hasn't settled is then moved on its own, by BFGS. A hop is given up if its ends relax to other places, if over 0.12 eV/Å is left on its top image, or if an atom jumps over 2.2 Å between images. In a larger cell BFGS relaxes each form and saddle to 0.01 eV/Å or for 110 steps, with a saddle kept from moving along its unstable mode, or along its band if none is found. It counts as lost there if its fastest atom's distance to one of its 4 nearest neighbours changes by over 0.3 Å. Any band still running 120 minutes into the search is stopped, and so is any relaxation at 180 minutes.", "Fixed settings of the denser bands in PET-OMat: up to 12 hops that still have no saddle, and may decide the easiest path or the barrier that was asked for, get such bands from two starts, and keep the lower. Those have 7 to 35 images between their ends, whatever number the run has set, and springs of 5 eV/Å². FIRE moves them whole for up to 250 steps, and only then do their top images climb, by BFGS. They are given up 220 minutes into the search, and in this potential the search's other two limits on time are 180 minutes longer than usual.", "Fixed settings of DFT's correction of a hop: it takes up to 10 quasi-Newton steps, which start from the potential's force constants and move no atom over 0.2 Å. They end once the next is predicted to change the energy by under 0.02 eV, or 0.06 after the last that is allowed, and that change is added. A saddle whose first forces reach 0.15 eV/Å (rms) is also tested by a step off it, if any step is left. HSE06 takes its own such steps after the semilocal functional's, from that one's geometry and force constants wherever it has settled the cell.", "The values leave out spin–orbit coupling.", "The remaining notes are on the crystal's structure and ground state.", "Dy is calculated as trivalent, with its 4f electrons held in the core, so their moment and levels are left out. Its PAW file is pslibrary's, regenerated with an added f projector that was set by agreement with VASP.", "r²SCAN+rVV10 puts Cu's and Ag's filled d levels too high, so such a compound's gap is typically 0.6 to 1.1 eV too narrow, and can close.", "With spin–orbit coupling a gap in r²SCAN+rVV10 is usually too narrow, so it needn't be nearer the real one than the gap without.", "The ground state's values with spin–orbit coupling are our DFT code's without it, plus the changes that VASP finds in r²SCAN, since our DFT code can't add it with our PAW files that hold 4f electrons in the core."], "caution": "Some of these results are doubtful; see the notes after them.", "structure": {"cell": {"a": 4.401, "b": 14.794, "c": 11.325}, "sites": [["Ba", "4c", 0, 0.2507, 0.25], ["Dy", "4a", 0, 0, 0], ["Cu", "4c", 0, 0.5331, 0.25], ["Te", "4c", 0, 0.9305, 0.25], ["Te", "8f", 0, 0.3628, 0.5609]], "relaxed_in": "r²SCAN+rVV10", "starting_structure": "a calculated one from the Materials Project"}, "values": {"barrier_eV": 0.76, "path_crosses_the_crystal": "along a", "hops_calculated_in_DFT": [{"between": "form A and form A", "length_Å": 3.11, "saddle_above_the_lowest_form_eV": 0.76}, {"between": "form C and form D", "atoms_move_by_Å": [1.29, 1.21], "saddle_above_the_lowest_form_eV": 0.91}, {"between": "form B and form D", "atoms_move_by_Å": [2.4, 1.93], "saddle_above_the_lowest_form_eV": 0.97}, {"between": "form B and form D", "atoms_move_by_Å": [2.4, 1.93], "saddle_above_the_lowest_form_eV": 0.97}], "energy_above_the_lowest_form_eV": {"form A": 0.0, "form B": 0.31, "form D": 0.85, "form C": 0.85}, "neighbours_of_the_moving_ion": {"at_the_limiting_saddle": "2 Te at 2.40 Å and 2 Ba at 3.29 Å", "nearest_other_atom_there": "Te at 3.72 Å", "nearest_Te_there_had_they_not_moved": "2.12 Å"}, "by_the_learned_potential_alone": {"barrier_without_size_correction_eV": 0.73, "energies_along_the_limiting_hop_without_size_correction_eV": [0.0, 0.19, 0.59, 0.79, 0.61, 0.2, 0.01], "limiting_hop_bows_by_Å": 0.0}}, "ground_state": {"method": "r²SCAN+rVV10", "program": "our DFT code", "energy_above_hull_meV_per_atom": 0, "magnetic_order_without_4f_moments": "none"}, "notes_on_the_results": {"notes": ["As the potential relaxes it in this supercell, without DFT, the interstitial can rest in several forms. Form A is at (0.00, 0.18, 0.55), with 4 Te at 2.61 to 2.73 Å and 1 Dy at 2.95 Å. Form B, which is 0.20 eV higher, is at (0.50, 0.05, 0.62), with 4 Te at 2.53 to 2.75 Å, 2 Dy at 2.89 Å and 1 Cu at 2.35 Å. Form C, which is 0.58 eV higher, is a pair of Cu atoms 2.45 Å apart, in place of one on a site of Cu. Form D, which is 0.70 eV higher, is at (0.50, 0.58, 0.19), with 3 Te at 2.53 to 2.67 Å, 1 Dy at 2.80 Å, 1 Ba at 3.04 Å and 2 Cu at 2.50 Å.", "The barrier isn't corrected for the strain between the defect and its periodic copies, which is often worth 0.1 eV. The potential's correction, from a cell of 240 atoms (18.6 Å), wasn't applied, since the potential misses HSE06's energy for a form or saddle here by over 0.2 eV. The potential's own barrier is about the same in both cells, at 0.73 and 0.74 eV.", "For comparison, r²SCAN+rVV10 by our DFT code puts the limiting saddle 0.81 eV above the same form of the interstitial, in the same supercell, where HSE06 has 0.76. r²SCAN+rVV10's forces were already small for the interstitial, which it left as the potential had relaxed it.", "On the interstitial as the potential had relaxed it, HSE06 found forces of 0.08 eV/Å (rms), and took 1 step, which moved atoms by up to 0.04 Å. On the saddle as r²SCAN+rVV10 had relaxed it, HSE06 found forces of 0.08 eV/Å (rms), and took 1 step, which moved atoms by up to 0.04 Å.", "Of 22 candidate hops, the potential has a finished band for 12. The search dropped 8 of the 22 beforehand, for lying over about 5 eV halfway or for sliding to another resting place. With no correction for the cell's size, it has the limiting hop's top at 0.79 eV. The lowest hops that this calculation left to the potential are one from form B to form B, in which 2 atoms move, but not in step, by 1.93 and 1.93 Å, with its top at 0.21 eV; one from form B to form C, in which 2 atoms move together, by 2.54 and 1.30 Å, at 0.78 eV; one from form A to form B, of 3.07 Å, at 1.09 eV. Those with no finished band include one from form B to form C, in which 2 atoms move, by 3.88 and 1.29 Å, whose roughly relaxed middle lies at 1.11 eV.", "HSE06's barrier was sought only for the easiest path. In the semilocal functional, the easiest path takes 0.77 eV, and joining hops into one network in all three directions takes 1.36 eV, by a calculation that rests partly on structures which only the potential relaxed.", "To the potential this lattice is squeezed, with a mean pressure of 1.2 GPa, which can shift its own values.", "In the supercell the potential has 0.73 eV for the saddle that limits its own easiest path, and on the same structures, with no atom moved, a second potential, MACE-MPA-0, has 0.70 eV.", "The remaining notes are on the crystal's structure and ground state.", "The ground state's band edges weren't searched for again with spin–orbit coupling, so its gap with that may be too wide."]}, "run_times": {"this_property": ["Our DFT code, HSE06 single point (12 atoms, 24 k-points): 1.7 min on 16 vCPUs (Intel Xeon).", "Our DFT code, HSE06 single point, 16 runs (61 atoms, 4 k-points, charged cell): 27 to 53 min each on 32 vCPUs, summing to 12 h.", "Our DFT code, r²SCAN+rVV10 single point (12 atoms, 24 k-points): 12 s on 4 vCPUs (Intel Xeon).", "Our DFT code, r²SCAN+rVV10 single point, 12 runs (61 atoms, 4 k-points, charged cell): 14 s to 2.0 min each on 16 vCPUs, summing to 8.2 min.", "The learned potential PET-OMat, relaxations and nudged elastic bands for an interstitial's hops, then single points of the smaller cell in MACE-MPA-0 (61 atoms, at least 12 paths, minima and saddles relaxed again with 241 atoms): 43 min on 16 vCPUs (AMD EPYC).", "The learned potential PET-OMat, finite-difference Hessian to precondition DFT's steps, 8 runs (61 atoms): 22 to 34 s each on 4 vCPUs, summing to 3.5 min.", "Together these used 385 vCPU-hours."]}}